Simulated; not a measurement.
{"series": "Core levels after a step on β-Si₃N₄(0001) with 6.0 NH₂ and 6.0 NH per nm²: Si(nPr)L₃ binds at N–H and loses L as HL", "what_changes": "the ligand L", "about": "These values are gathered from the members' own records, and the series may have further members that aren't given here. A pair of members is compared in the methods that have both. The methods disagree on it if two put it in opposite orders, each by more than any stated margin, and it's otherwise too close to tell if one is within that margin. Signs are counted likewise. A percentage is null where the mean size is within the margin. Agreement between methods doesn't show that they're right.", "quantities": [{"quantity": "Si 2p3/2 binding energy from the clean face's vacuum level, in eV", "methods_and_checks": ["Plane-wave PAW DFT in VASP 6.6.1, as the difference of total energies with and without a core hole, corrected on a surface for the hole's periodic images. Each functional takes the same structure, which r²SCAN+rVV10 in our DFT code relaxed, mostly from a learned potential's proposal. Each element's binding energies are tied to one measured line, so the functionals' agreement on their size shows little, and it's their changes between members that test them. The runs have a frozen core, and on our test molecules r²SCAN's 2p shifts of Al, Si, P and S were on average 6 to 7% larger than all-electron PySCF's, by up to 0.6 eV, and some metals' were off by as large a share or more. A small shift whose initial- and final-state parts nearly cancel can be off by a larger one. A member with unlike atoms of an element gives the sort that its note names. Unless the quantity names an element, that atom can be of another element from one member to the next, as the one that binds comes first. Outside metals each face has its own zero, its vacuum level, so a change of binding energy between faces includes that of their potentials, and spectra wouldn't show it as it stands. Members can differ in their site and coverage, and their own records have the known errors."], "members": [{"member": "Cl", "note": "2p3/2 of Si in C3H7Cl2Si, bonded to C and 2 Cl, and to N of the surface; its own record has a doubt; its sort is unchecked against measurements", "r²SCAN": 106.33, "HSE06": 106.4, "PBEsol": 106.18}, {"member": "OMe", "note": "2p3/2 of Si in C5H13O2Si, bonded to 2 O and C, and to N of the surface; its sort is unchecked against measurements", "r²SCAN": 105.59, "HSE06": 105.61, "PBEsol": 105.47}], "agreement": {"margin": 0.1, "all methods": {"on_each_member's_sign": {"agree": 2, "disagree": 0}, "on_each_pair's_order": {"agree": 1, "disagree": 0}}, "HSE06 against r²SCAN": {"on_each_member's_sign": {"agree": 2, "disagree": 0}, "on_each_pair's_order": {"agree": 1, "disagree": 0}, "mean_difference": 0.045, "mean_absolute_difference_as_percent_of_the_mean_size": 0.0, "mean_absolute_difference_in_changes_between_members_as_percent_of_their_mean_size": 6.8}, "PBEsol against r²SCAN": {"on_each_member's_sign": {"agree": 2, "disagree": 0}, "on_each_pair's_order": {"agree": 1, "disagree": 0}, "mean_difference": -0.135, "mean_absolute_difference_as_percent_of_the_mean_size": 0.1, "mean_absolute_difference_in_changes_between_members_as_percent_of_their_mean_size": 4.1}}}, {"quantity": "C 1s binding energy from the clean face's vacuum level, in eV", "methods_and_checks": ["Plane-wave PAW DFT in VASP 6.6.1, as the difference of total energies with and without a core hole, corrected on a surface for the hole's periodic images. Each functional takes the same structure, which r²SCAN+rVV10 in our DFT code relaxed, mostly from a learned potential's proposal. Each element's binding energies are tied to one measured line, so the functionals' agreement on their size shows little, and it's their changes between members that test them. The runs have a frozen core, and on our test molecules r²SCAN's 2p shifts of Al, Si, P and S were on average 6 to 7% larger than all-electron PySCF's, by up to 0.6 eV, and some metals' were off by as large a share or more. A small shift whose initial- and final-state parts nearly cancel can be off by a larger one. A member with unlike atoms of an element gives the sort that its note names. Unless the quantity names an element, that atom can be of another element from one member to the next, as the one that binds comes first. Outside metals each face has its own zero, its vacuum level, so a change of binding energy between faces includes that of their potentials, and spectra wouldn't show it as it stands. Members can differ in their site and coverage, and their own records have the known errors."], "members": [{"member": "Cl", "note": "1s of C in C3H7Cl2Si, bonded to 2 H, C and Si; its own record has a doubt; its sort is unchecked against measurements", "r²SCAN": 288.69, "HSE06": 288.74, "PBEsol": 288.75}, {"member": "OMe", "note": "1s of C in C5H13O2Si, bonded to 3 H and O; the mean of 1 at 290.63 and 1 at 291.19 in r²SCAN; its sort is unchecked against measurements", "r²SCAN": 290.91, "HSE06": 290.92, "PBEsol": 290.81}], "agreement": {"margin": 0.1, "all methods": {"on_each_member's_sign": {"agree": 2, "disagree": 0}, "on_each_pair's_order": {"agree": 1, "disagree": 0}}, "HSE06 against r²SCAN": {"on_each_member's_sign": {"agree": 2, "disagree": 0}, "on_each_pair's_order": {"agree": 1, "disagree": 0}, "mean_difference": 0.03, "mean_absolute_difference_as_percent_of_the_mean_size": 0.0, "mean_absolute_difference_in_changes_between_members_as_percent_of_their_mean_size": 1.8}, "PBEsol against r²SCAN": {"on_each_member's_sign": {"agree": 2, "disagree": 0}, "on_each_pair's_order": {"agree": 1, "disagree": 0}, "mean_difference": -0.02, "mean_absolute_difference_as_percent_of_the_mean_size": 0.0, "mean_absolute_difference_in_changes_between_members_as_percent_of_their_mean_size": 7.2}}}, {"quantity": "shift from the substrate's own line, of a surface atom that the species has changed, in eV", "methods_and_checks": ["Plane-wave PAW DFT in VASP 6.6.1, as the difference of total energies with and without a core hole, corrected on a surface for the hole's periodic images. Each functional takes the same structure, which r²SCAN+rVV10 in our DFT code relaxed, mostly from a learned potential's proposal. Each element's binding energies are tied to one measured line, so the functionals' agreement on their size shows little, and it's their changes between members that test them. The runs have a frozen core, and on our test molecules r²SCAN's 2p shifts of Al, Si, P and S were on average 6 to 7% larger than all-electron PySCF's, by up to 0.6 eV, and some metals' were off by as large a share or more. A small shift whose initial- and final-state parts nearly cancel can be off by a larger one. A member with unlike atoms of an element gives the sort that its note names. Unless the quantity names an element, that atom can be of another element from one member to the next, as the one that binds comes first. Outside metals each face has its own zero, its vacuum level, so a change of binding energy between faces includes that of their potentials, and spectra wouldn't show it as it stands. Members can differ in their site and coverage, and their own records have the known errors."], "members": [{"member": "Cl", "note": "1s of surface N bonded to H and Si, and to Si of the species; its own record has a doubt; its sort is unchecked against measurements", "r²SCAN": 1.11, "HSE06": 1.11, "PBEsol": 1.05}, {"member": "OMe", "note": "1s of surface N bonded to H and Si, and to Si of the species; its sort is unchecked against measurements", "r²SCAN": 0.97, "HSE06": 0.95, "PBEsol": 0.91}], "agreement": {"margin": 0.1, "all methods": {"on_each_member's_sign": {"agree": 2, "disagree": 0}, "on_each_pair's_order": {"agree": 1, "disagree": 0}}, "HSE06 against r²SCAN": {"on_each_member's_sign": {"agree": 2, "disagree": 0}, "on_each_pair's_order": {"agree": 1, "disagree": 0}, "mean_difference": -0.01, "mean_absolute_difference_as_percent_of_the_mean_size": 1.0, "mean_absolute_difference_in_changes_between_members_as_percent_of_their_mean_size": 14.3}, "PBEsol against r²SCAN": {"on_each_member's_sign": {"agree": 2, "disagree": 0}, "on_each_pair's_order": {"agree": 1, "disagree": 0}, "mean_difference": -0.06, "mean_absolute_difference_as_percent_of_the_mean_size": 5.8, "mean_absolute_difference_in_changes_between_members_as_percent_of_their_mean_size": 0.0}}}]}